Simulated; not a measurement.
{"property": "adsorption energy", "adsorbate": "thiophene", "adsorbate_name": "thiophene", "adsorbate_formula": "C4H4S", "surface": "dried amorphous SiO₂, with strained, exposed Si and 1.4 free OH per nm²", "series": ["Adsorption of aromatic rings on dried amorphous SiO₂, with strained, exposed Si and 1.4 free OH per nm², changing the ring", "Adsorption of thiophene on amorphous SiO₂, changing how the surface is ended"], "definition": "The energy of the slab with one adsorbate, less those of the relaxed clean slab and the free adsorbate, so that a negative one means binding. It has no zero-point, thermal or spin–orbit term.", "method": "Plane-wave PAW DFT, with a dipole correction and Gaussian smearing of 0.01 eV, extrapolated to none. r²SCAN+rVV10 relaxed the slabs at a cutoff of 570 eV with the Γ point. rev-vdW-DF2, RPBE-D3, HSE06-D3 and ωB97M-V are self-consistent single points on those structures, at 510 eV (570 for ωB97M-V). D3 is the dftd3 library's, with zero damping for RPBE and Becke–Johnson damping for HSE06. The free adsorbate is in a box, at Γ, relaxed from a conformer that the learned potential OrbMol chose. The DFT code's cutoffs are the middle of a smooth edge, and its single points have its search for lower electronic states. The slab's runs have no spin, and that with the adsorbate was tested for a magnetic state.", "slab": "The slab was cut from a glass that the learned potential PET-MAD-S 1.6 quenched from the melt, and that r²SCAN+rVV10 relaxed to zero stress. Its lower part is held, and the cut bonds there are capped with H or OH. That potential chose which silanols to condense, and annealed the top, and r²SCAN+rVV10 then chose among several forms. Its cell has 58 O, 29 Si and 8 H, and one adsorbate on one side, which is 0.69 per nm².", "search": "The learned potential PET-MAD with D3 and another learned potential proposed poses from 240 starts and 60 further moves. DFT took a few steps in 10 trials, and went on to relax 5. The search was for the whole molecule, and didn't look for its reactions, whose products may lie much lower. Starts were put in contact, so a barrier may lie between the gas and a structure here.", "known_errors": "Against 14 measured energies of small molecules on hydroxylated silica, r²SCAN+rVV10 failed our check. It missed them by 0.51 eV on average (95% of their mean), mostly binding too strongly, and changes between like cases by 0.30 eV (326%). The other methods' errors in the energies were 83% in rev-vdW-DF2, 78% in RPBE-D3, 101% in HSE06-D3 and 93% in ωB97M-V. All but one of those cases set a powder against the best site of a small patch of glass, which has deep hollows and strained Si. They leave out additions across a Si–O bond, by a rule made after the first results. On quartz, the one crystal, r²SCAN+rVV10's error was 5%. In 76 adsorptions of molecules on silicon and, less often, its oxide and nitride, mostly weak ones, the mean differences from our values corrected to CCSD(T) were 8% (0.05 eV) for r²SCAN+rVV10, 10% for rev-vdW-DF2, 12% for ωB97M-V, 15% for RPBE-D3 and 17% for HSE06-D3. In 70 random cases, two searches that were at least as thorough as this one differed by over 0.05 eV in five (by up to 1.2 eV, or about 50%), and in a sixth only one of them found a minimum with the molecule whole. So a lower structure is missed in a few per cent or more. In 25 cases, 1.3 to 2 times the area moved the energy by 0.02 eV on average (1%), and 0.19 at most. In 27 cases on nine crystalline faces, a slab half as thick again moved it by 0.01 eV on average (1%) and 0.08 at most, but on rutile TiO₂(110) the thickness moved it by up to 0.3 eV (12%). ", "notes": ["This is one patch of 1.5 nm² of one glass, whose sites differ from each other and from other patches'. It has strained small rings, and hollows about 5 Å deep. Its two silanols are a vicinal pair, with no hydrogen bond. One top Si is strongly flattened, and may be unusually reactive.", "The energies here count from a higher, metastable form."], "adsorption_energy_eV": {"r²SCAN+rVV10": -0.63, "rev-vdW-DF2": -0.56, "RPBE-D3": -0.61, "HSE06-D3": -0.73, "ωB97M-V": -0.67}, "agreement": "The 5 functionals agree on the sign. They span 0.17 eV, or 27% of r²SCAN+rVV10's value.", "log10_of_the_desorption_rate_per_s": {"about": "Only an estimate, which takes the binding energy for the barrier. Its prefactor of 1e16 per second is assumed, and could be off by two or three powers of ten. Each 0.1 eV of error in the energy is about another, and r²SCAN+rVV10 mostly binds too strongly, so the true rate is probably higher, and may lie outside the range. A reaction may come first.", "150 °C": {"r²SCAN+rVV10": 8, "range_over_the_functionals": [7, 9]}, "300 °C": {"r²SCAN+rVV10": 10, "range_over_the_functionals": [10, 11]}}, "in_r²SCAN+rVV10": {"geometry": {"about": "A bond here is a distance within 0.4 Å of the sum of two covalent radii, or 0.3 Å with H.", "binding": "No atom of it is within bonding distance of the surface, and it has no ordinary hydrogen bond.", "pair_that_comes_nearest_to_a_bond_ang": {"adsorbate C to surface H": 2.17}, "height_of_its_lowest_C_over_the_outermost_O_ang": -1.16, "largest_move_in_the_slab_but_for_H_ang": {"O": 0.21}, "shortest_distance_to_its_periodic_images_ang": 8.01}, "parts_of_the_energy_eV": {"straining_the_slab": 0.02, "straining_the_adsorbate": 0.0, "joining_the_two_in_those_shapes": -0.65}, "rVV10's_term_within_the_whole_eV": -0.34, "bader_charges_e": {"net_on_the_adsorbate's_atoms": 0.05}, "dipole_of_the_free_adsorbate_debye": 0.51, "shift_of_the_vacuum_level_on_adsorption_eV": -0.14, "other_relaxed_structures": [{"binding": "Its S is bonded to 1 Si of the surface.", "closest_bonds": ["adsorbate S (which had bonds to 2 C) to surface Si (which had bonds to 4 O), 2.48 Å"], "energy_from_the_same_zero_eV": -0.6}, {"binding": "No atom of it is within bonding distance of the surface. It accepts 1 hydrogen bond.", "energy_from_the_same_zero_eV": -0.6}, {"binding": "1 of its C is bonded to 1 Si of the surface; 1 of its C is bonded to 1 O of the surface. It has gone into one of the slab's bonds. Within the slab 1 Si–O bond opened.", "energy_from_the_same_zero_eV": -0.63}], "structure": {"about": "In Å, from the slab's nearest atom, with z along the outward normal.", "cell_ang": [[12.048, 0.0, 0.0], [-0.184, 12.041, 0.0], [0.0, 0.0, 31.0]], "adsorbate": ["C -2.16 -0.21 -0.07", "C -2.12 -1.08 -1.19", "C -2.08 -2.40 -0.83", "S -2.07 -2.57 0.88", "C -2.13 -0.88 1.12", "H -2.23 0.87 -0.15", "H -2.13 -0.76 -2.22", "H -2.07 -3.27 -1.46", "H -2.15 -0.48 2.12"], "nearest_atoms_of_the_slab": ["H 0.00 0.00 0.00", "O -2.38 0.60 -4.13", "O -0.22 -4.97 -0.79", "O -4.53 0.80 -2.12", "O -3.99 3.03 -0.91", "O -4.68 -1.90 -3.12", "O 0.73 -3.56 -2.59", "O 0.93 0.22 -0.16", "O -0.02 1.33 -3.26", "Si -1.42 1.89 -3.83", "Si 1.05 -3.88 -1.02", "Si -5.26 -0.36 -3.03", "O -2.16 2.85 -2.78", "O -4.37 -4.59 -3.55", "O 1.38 -2.36 -0.50", "Si -5.27 2.05 -1.37", "Si -2.86 3.91 -1.76", "Si -3.61 0.52 -5.19", "Si -0.20 -6.47 -1.50", "O 1.60 -0.64 -2.63", "O -5.07 0.27 -4.52", "O -1.62 4.63 -0.92"]}}, "orbital_levels_from_the_vacuum_eV": {"about": "A thin slab's edges differ from a thick crystal's, and may be those of either face. An empty level within 1.2 eV of the vacuum is left out.", "r²SCAN+rVV10": {"clean_slab_over_the_whole_zone": {"highest_filled": -8.0, "lowest_empty": -2.19}, "free_adsorbate": {"highest_filled": -6.04}, "with_the_adsorbate_on_the_mesh": {"highest_filled": -6.35, "lowest_empty": -2.01, "shares_of_those_on_the_adsorbate": [0.95, 0.04]}}, "HSE06": {"clean_slab_over_the_whole_zone": {"highest_filled": -8.93, "lowest_empty": -2.01}, "free_adsorbate": {"highest_filled": -6.53}, "with_the_adsorbate_on_the_mesh": {"highest_filled": -6.79, "lowest_empty": -1.8, "shares_of_those_on_the_adsorbate": [0.96, 0.04]}}}, "runs_below": "They are those on the slab with its adsorbate, and any that ran out of memory. The references' had like inputs, and are left out with their warnings. The first steps were stopped after six on purpose, which the DFT code can call a failure.", "run_times": ["relaxations with a learned potential, and not DFT (104 atoms): 33 s on one shared H100.", "search for poses with the learned potential PET-MAD-S 1.6.0 and D3 (104 atoms): 1,657 s on 16 vCPUs (AMD EPYC).", "r²SCAN+rVV10 first steps from several poses in the DFT code, 3 runs (104 atoms): 114 to 877 s each on 8 vCPUs (AMD EPYC, Intel Xeon).", "r²SCAN+rVV10 relaxation, 5 runs (104 atoms): 27 to 476 s each on 8 vCPUs (AMD EPYC, Intel Xeon).", "r²SCAN+rVV10 single point, 5 runs (104 atoms): 138 to 400 s each on 8 vCPUs (AMD EPYC, Intel Xeon).", "rev-vdW-DF2 and RPBE single points (104 atoms): 37 s on 8 vCPUs (AMD EPYC).", "HSE06 single point (104 atoms): 558 s on 8 vCPUs (Intel Xeon).", "run in the DFT code that needed more memory: 255 s on 8 vCPUs (AMD EPYC).", "ωB97M-V single point (104 atoms): 427 s on 16 vCPUs (AMD EPYC)."]}